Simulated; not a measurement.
{"title": "On ScF₃(100) at its fivefold site, one Sc atom takes 3 acnac in exchange for the surface's halide", "sort": "ligand exchange", "process": "A model of a step in thermal atomic layer etching. Materials and reagents are varied systematically, so this pair needn't be a known or workable etch.", "surface": "ScF₃(100) at its fivefold site. The reacting atom is one of the top Sc atoms, chosen for its low coordination. It starts with 5 F as neighbours, of which no F is terminal.", "notation": "Each energy is that of its equation's right side less the left, so it's negative where energy is released. What isn't in square brackets is a gas. acnac is 4-iminopent-2-en-2-olate.", "series": [{"series": "On fluorides and fluorinated surfaces, a metal atom takes 3 acnac in exchange for the surface's halide", "what_changes": "the surface", "here": "ScF₃(100) at its fivefold site"}, {"series": "On ScF₃(100) at its fivefold site, one Sc atom takes 3 of an anionic ligand in exchange for the surface's halide", "what_changes": "the ligand", "here": "acnac"}, {"series": "On ScF₃(100) at its fivefold site, one Sc atom takes one acnac after another", "what_changes": "their number", "here": 3}, {"series": "On fluorides and fluorinated surfaces, a metal atom takes as many acnac as its valence", "what_changes": "the surface", "here": "ScF₃(100) at its fivefold site"}], "method": {"slab": "The slab was cut from the crystal, at r²SCAN+rVV10's lattice, as a stoichiometric and nonpolar one whose ending the learned potential PET-MAD chose. Both its sides were relaxed in r²SCAN+rVV10 before its lowest atoms were held. For this record DFT relaxed all but the 35 held atoms of the slab's 120 (Sc₃₀F₉₀), in a periodic cell of 12.72 by 12.72 Å at 90° (1.62 nm²) that is 32.5 Å high.", "dft": "Plane-wave PAW DFT in our DFT code, with a cutoff of 570 eV (around which the plane waves fade out), the Γ point alone, Gaussian smearing of 0.02 eV and a dipole correction. Each gas is one molecule in a box, at the same cutoff. Structures were converged on r²SCAN+rVV10's own forces, to 0.03 eV/Å unless a doubt says otherwise, by our optimiser, in which a learned potential only chooses the next point. Each energy is then a single point with a search for lower electronic states, magnetic ones included. The values in HSE06-D3(BJ), rev-vdW-DF2, RPBE and ωB97M-V are such single points on r²SCAN+rVV10's structures, and not those methods' own minima or saddles. RPBE has no dispersion term, so can put a state that dispersion binds, as it does a large adsorbed molecule, far too high.", "search": "Each changed surface was searched with the potential PET-MAD-S 1.6, learned from r²SCAN without spin, with D3(BJ) added, in 480 to 816 relaxations from random starts, short hot dynamics, ligands placed anew and hops of anions. Only forms in which every ligand is whole and bonded to the reacting atom, and no other metal atom has moved by over 1.6 Å, were counted. Those counts include a deeper search, from new starts and with more moves of anions, for the surface with 2 acnac on its Sc atom and 2 F fewer, the surface with 3 acnac on its Sc atom and 3 F fewer and the surface without its Sc atom and 3 F. The vacancy was also searched without the limit on moves. More starts were then made from these states' forms and their relatives' (with other ligands, or more or fewer, on this slab or a like one), and most were first relaxed and ranked with a second learned potential. Such a start led DFT to the given form of [the surface with 2 acnac on its Sc atom and 2 F fewer], [the surface without its Sc atom and 3 F] and [the surface without its Sc atom and 3 F, with its other metal atoms free to change sites]. This record's counts and times leave out that ranking, and the starts that weren't kept. Molecules' shapes and spins were searched with the learned potential OrbMol-v2. DFT relaxed the lowest one or few of each, and its own lowest is given. A lower form may exist.", "crystal": "The bulk crystal is ScF₃ in the space group Pm-3m, relaxed in r²SCAN+rVV10, with a 5×5×5 mesh of k-points."}, "known_errors": ["This sort missed our check against the temperatures at which chlorosilanes and TiCl₄ begin to etch fluoride powders, which tests only an order. Over 17 cases, the energy of an atom's whole removal from one flat face in r²SCAN+rVV10 put 28 of 38 like pairs (74%) in the measured order, where the mark was 75% and chance gives 50%. Those cases rest on seven slabs, and no other ligand or sort of surface was tested.", "A search with twice the effort and another seed led DFT to a form of one of the changed surfaces over 0.1 eV lower in 11 of 46 repeated cases (by up to 1.33 eV). Those repeats were made without any deeper search. On halides, slabs with 1.5 to 2.1 times the atoms changed 12 cases' energies by 0.076 eV on average (2.1% of their mean size), and by at most 0.22. VASP, on the same structures and where it found the same total moments, changed 26 cases' energies by 0.035 eV on average (1.3% of their mean size), and by at most 0.18. A finer k-mesh changed 24 cases' energies by 0.007 eV on average (0.2% of their mean size), and by at most 0.08.", "With two or more ligands on the atom, one search alone can miss a far lower form. ", "Molecules and crystals passed our check of the changes between like cases, against measured or tabulated enthalpies, which include the vibrations that these energies lack. r²SCAN+rVV10's mean errors, with their shares of the enthalpies' mean size, were 0.17 eV (5%) for 19 sublimations of halides, 0.10 eV (9%) for 13 gaseous dimers and adducts, 0.31 eV (33%) for 9 gas reactions that each exchange two to four F for Cl (half of it from InF₃ alone) and 0.33 eV (35%) for 4 reactions that form gaseous acetylacetonates. In the first two groups its values mostly lie above the enthalpies. On r²SCAN+rVV10's structures the four shares were 4, 8, 50 and 52% in HSE06-D3(BJ); 11, 10, 39 and 46% in rev-vdW-DF2; 43, 42, 41 and 53% in RPBE; 4, 5, 35 and 24% in ωB97M-V.", "Energies are electronic ones, extrapolated to no smearing, with no zero-point, thermal or entropy terms and no spin–orbit coupling. They hold for this slab and coverage, and the slab's size wasn't varied for this case.", "These are differences between minima. No barrier was calculated, nor any decomposition of the ligands, and each gas is the one written molecule, though some would condense or form larger ones."], "doubts": ["Some of these results are doubtful; see the notes after them."], "values": [{"quantity": "energy to take up the last ligand from its acid", "definition": "[the surface with 2 acnac on its Sc atom and 2 F fewer] + Hacnac → [the surface with 3 acnac on its Sc atom and 3 F fewer] + HF", "eV": {"r²SCAN+rVV10": 0.85, "HSE06-D3(BJ)": 1.0, "rev-vdW-DF2": 0.92, "RPBE": 2.12, "ωB97M-V": 0.82}, "agreement": "The 4 methods with dispersion agree on the sign, and span 0.18 eV, or 21% of r²SCAN+rVV10's value. RPBE, without dispersion, has the same sign as r²SCAN+rVV10."}, {"quantity": "energy for the atom to leave with its ligands", "definition": "[the surface with 3 acnac on its Sc atom and 3 F fewer] → [the surface without its Sc atom and 3 F] + Sc(acnac)₃", "eV": {"r²SCAN+rVV10": 3.8, "HSE06-D3(BJ)": 3.88, "rev-vdW-DF2": 3.29, "RPBE": 0.46, "ωB97M-V": 3.88}, "agreement": "The 4 methods with dispersion agree on the sign, and span 0.59 eV, or 16% of r²SCAN+rVV10's value. RPBE, without dispersion, has the same sign as r²SCAN+rVV10."}, {"quantity": "energy for the atom to leave as its plain halide", "definition": "[the starting surface] → [the surface without its Sc atom and 3 F] + ScF₃", "eV": {"r²SCAN+rVV10": 5.04, "HSE06-D3(BJ)": 5.53, "rev-vdW-DF2": 4.78, "RPBE": 4.57, "ωB97M-V": 5.09}, "agreement": "The 4 methods with dispersion agree on the sign, and span 0.75 eV, or 15% of r²SCAN+rVV10's value. RPBE, without dispersion, has the same sign as r²SCAN+rVV10."}, {"quantity": "energy of the whole removal from this site", "definition": "[the starting surface] + 3 Hacnac → [the surface without its Sc atom and 3 F] + Sc(acnac)₃ + 3 HF", "eV": {"r²SCAN+rVV10": 4.7, "HSE06-D3(BJ)": 5.09, "rev-vdW-DF2": 4.69, "RPBE": 5.14, "ωB97M-V": 4.56}, "agreement": "The 4 methods with dispersion agree on the sign, and span 0.53 eV, or 11% of r²SCAN+rVV10's value. RPBE, without dispersion, has the same sign as r²SCAN+rVV10."}, {"quantity": "energy of the vacancy's healing", "definition": "[the surface without its Sc atom and 3 F] → [the surface without its Sc atom and 3 F, with its other metal atoms free to change sites]", "eV": {"r²SCAN+rVV10": -0.47, "HSE06-D3(BJ)": -0.46, "rev-vdW-DF2": -0.44, "ωB97M-V": -0.5}}, {"quantity": "energy of the whole removal from the bulk crystal", "definition": "[one Sc atom's share of the bulk crystal] + 3 Hacnac → Sc(acnac)₃ + 3 HF", "eV": {"r²SCAN+rVV10": 3.42, "HSE06-D3(BJ)": 3.26, "rev-vdW-DF2": 3.18, "RPBE": 3.05, "ωB97M-V": 3.26}, "agreement": "The 4 methods with dispersion agree on the sign, and span 0.24 eV, or 7% of r²SCAN+rVV10's value. RPBE, without dispersion, has the same sign as r²SCAN+rVV10."}], "notes": ["In the search for the surface with 2 acnac on its Sc atom and 2 F fewer, the learned potential met a form 0.80 eV below the given one, in which a ligand was no longer bonded to the reacting atom, and which DFT didn't calculate. That form was passed over, so the state may be metastable.", "In the search for the surface with 3 acnac on its Sc atom and 3 F fewer, the learned potential met a form 1.73 eV below its own lowest, in which a ligand was no longer bonded to the reacting atom, and which DFT didn't calculate. That form was passed over, so the state may be metastable.", "With 3 acnac, the Sc atom has moved 3.1 Å from its site, and is already partly removed.", "The energies of leaving and removal are to the vacancy at the atom's own site. Adding the energy of healing gives them once its neighbours have moved. The healed form includes a wider rearrangement of the slab."], "states": {"about": "All of these are r²SCAN+rVV10's, unless a key names another method. An atom's number is its place in the cell, and a bonded neighbour is any atom within about 1.3 times the sum of the covalent radii. A slab's gap and edges are those of the whole thin slab at its k-points, surface states and underside included, so they aren't the material's own. Where a molecule has no bound empty level, its LUMO is a state of its box. The dipole is the whole cell's, and is positive where its positive end is on top. Numbers differ from state to state. Positions are those of the reacting atom, its ligands and their bonded neighbours, or of the atoms around a vacancy, with the vacuum along +z.", "each": [{"state": "the starting surface", "formula": "Sc₃₀F₉₀", "bonded_neighbours_Å": {"Sc23": "F70 1.92, F97 1.98, F98 1.99, F99 1.99, F92 1.99"}, "bonds_that_tie_it_to_the_surface_Å": {"Sc23": [1.92, 1.98, 1.99, 1.99, 1.99]}, "bader_charges_e": {"Sc23": 2.27}, "gap_eV": {"r²SCAN+rVV10": 5.96, "HSE06-D3(BJ)": 7.66}, "band_edges_from_the_vacuum_eV": {"r²SCAN+rVV10": {"highest_filled": -10.08, "lowest_empty": -4.12}, "HSE06-D3(BJ)": {"highest_filled": -11.18, "lowest_empty": -3.52}}, "dipole_e_Å": 0.01, "positions_Å": "Sc23 8.91 1.27 15.91; F70 8.82 1.41 13.99; F92 10.78 0.63 16.08; F97 9.55 3.12 16.28; F98 7.06 1.87 16.30; F99 8.31 -0.61 16.11"}, {"state": "the surface with 2 acnac on its Sc atom and 2 F fewer", "formula": "Sc₃₀C₁₀H₁₆N₂O₂F₈₈", "other_starts_relaxed_by_dft_lie_higher_by_eV": [0.2, 0.24, 0.31, 0.65], "bonded_neighbours_Å": {"Sc23": "F97 1.99, F70 2.01, F92 2.03, F98 2.08, N140 2.16, O119 2.32"}, "bonds_that_tie_it_to_the_surface_Å": {"Sc23": [1.99, 2.01, 2.03, 2.08]}, "ligands'_bonds_to_metal_atoms_Å": ["acnac: O119–Sc23 2.32, O119–Sc26 2.34, C120–Sc26 2.64, N125–Sc25 2.23", "acnac: O134–Sc24 1.99, N140–Sc23 2.16"], "rise_from_its_starting_place_Å": 0.14, "bader_charges_e": {"Sc23": 2.25, "O119": -1.28, "N125": -1.29, "O134": -1.27, "N140": -1.36, "sum over the ligands": -1.24}, "gap_eV": {"r²SCAN+rVV10": 2.85, "HSE06-D3(BJ)": 3.7}, "dipole_e_Å": 1.66}, {"state": "the surface with 3 acnac on its Sc atom and 3 F fewer", "formula": "Sc₃₀C₁₅H₂₄N₃O₃F₈₇", "other_starts_relaxed_by_dft_lie_higher_by_eV": [0.32, 0.76, 0.89, 1.07, 1.07], "bonded_neighbours_Å": {"Sc23": "F96 1.99, F102 2.35, O118 2.14, O148 2.22, O133 2.23, N124 2.18, N154 2.19"}, "bonds_that_tie_it_to_the_surface_Å": {"Sc23": [1.99, 2.35]}, "ligands'_bonds_to_metal_atoms_Å": ["acnac: O118–Sc23 2.14, O118–Sc26 2.13, N124–Sc23 2.18", "acnac: O133–Sc23 2.23, O133–Sc24 2.13, N139–Sc24 2.22", "acnac: O148–Sc23 2.22, O148–Sc27 2.22, N154–Sc23 2.19"], "rise_from_its_starting_place_Å": 1.51, "bader_charges_e": {"Sc23": 2.15, "O118": -1.29, "N124": -1.34, "O133": -1.27, "N139": -1.29, "O148": -1.29, "N154": -1.3, "sum over the ligands": -1.85}, "gap_eV": {"r²SCAN+rVV10": 3.2, "HSE06-D3(BJ)": 4.05}, "band_edges_from_the_vacuum_eV": {"r²SCAN+rVV10": {"highest_filled": -5.44, "lowest_empty": -2.24}, "HSE06-D3(BJ)": {"highest_filled": -5.9, "lowest_empty": -1.85}}, "dipole_e_Å": 1.99, "positions_Å": "Sc23 6.41 0.28 17.42; Sc24 7.35 -2.68 16.23; Sc26 4.31 2.70 16.00; Sc27 3.72 -1.38 15.99; F96 6.86 -0.67 15.72; F102 4.57 0.64 16.02; O118 5.60 2.25 17.63; C119 6.12 3.17 18.44; C120 5.14 3.97 19.22; C121 7.47 3.37 18.53; C122 8.46 2.64 17.80; C123 9.86 3.18 17.77; N124 8.20 1.50 17.21; H125 4.52 3.28 19.80; H126 4.46 4.51 18.55; H127 5.63 4.68 19.87; H128 7.80 4.22 19.11; H129 10.50 2.61 18.45; H130 10.30 3.03 16.78; H131 9.90 4.22 18.10; H132 9.02 1.09 16.76; O133 7.91 -1.33 17.79; C134 8.53 -1.68 18.90; C135 9.67 -0.82 19.30; C136 8.14 -2.77 19.63; C137 7.03 -3.60 19.28; C138 6.47 -4.50 20.34; N139 6.52 -3.57 18.09; H140 10.46 -0.87 18.55; H141 10.09 -1.11 20.27; H142 9.37 0.23 19.34; H143 8.66 -2.97 20.56; H144 7.26 -5.17 20.70; H145 6.14 -3.91 21.20; H146 5.65 -5.10 19.96; H147 5.74 -4.22 17.99; O148 4.63 -0.94 17.96; C149 4.15 -1.31 19.12; C150 2.87 -2.07 19.10; C151 4.74 -1.01 20.33; C152 5.88 -0.20 20.55; C153 6.31 -0.03 21.98; N154 6.54 0.40 19.60; H155 2.51 -2.28 20.10; H156 2.10 -1.50 18.56; H157 3.00 -3.03 18.58; H158 4.25 -1.39 21.21; H159 6.68 -0.99 22.36; H160 7.11 0.71 22.08; H161 5.47 0.26 22.61; H162 7.29 0.97 19.96"}, {"state": "Hacnac", "formula": "C₅H₉NO", "bonded_neighbours_Å": {"H1": "N8 1.02"}, "bader_charges_e": {"H1": 0.51, "O2": -1.21, "N8": -1.28}}, {"state": "HF", "formula": "HF", "bonded_neighbours_Å": {"H1": "F2 0.92"}, "bader_charges_e": {"H1": 0.72, "F2": -0.72}}, {"state": "the surface without its Sc atom and 3 F", "formula": "Sc₂₉F₈₇", "other_starts_relaxed_by_dft_lie_higher_by_eV": [0.4, 0.5, 0.62, 0.79], "bonded_neighbours_Å": {"Sc13": "F39 1.91, F69 2.00, F68 2.00, F70 2.00, F61 2.01", "Sc25": "F100 1.99, F109 2.03, F77 2.04, F90 2.04, F99 2.08, F101 2.21", "Sc23": "F97 2.00, F108 2.01, F95 2.02, F71 2.03, F92 2.11, F96 2.16", "Sc24": "F74 1.98, F98 2.00, F94 2.00, F108 2.13, F97 2.13, F99 2.14", "Sc28": "F86 2.00, F105 2.01, F106 2.03, F89 2.04, F109 2.11, F100 2.14", "F95": "Sc23 2.02, Sc22 2.11", "F90": "Sc25 2.04, Sc29 2.09"}, "gap_eV": {"r²SCAN+rVV10": 5.6, "HSE06-D3(BJ)": 7.32}, "dipole_e_Å": 0.18, "positions_Å": "Sc13 8.92 1.25 11.89; Sc23 7.74 -3.77 15.88; Sc24 6.18 -6.68 15.83; Sc25 3.96 2.60 15.89; Sc28 1.01 4.07 15.81; F90 2.55 1.25 15.30; F95 9.05 -5.18 15.27"}, {"state": "Sc(acnac)₃", "formula": "ScC₁₅H₂₄N₃O₃", "bonded_neighbours_Å": {"Sc1": "O2 2.06, O17 2.06, O32 2.06, N23 2.22, N38 2.23, N8 2.23"}, "bader_charges_e": {"Sc1": 2.13, "O2": -1.26, "N8": -1.29, "O17": -1.27, "N23": -1.29, "O32": -1.26, "N38": -1.29}, "homo_lumo_gap_eV": {"r²SCAN+rVV10": 3.33, "HSE06-D3(BJ)": 4.13}, "positions_Å": "Sc1 10.44 10.96 10.73; O2 11.10 12.42 12.03; C3 10.63 13.11 13.00; C4 11.60 14.08 13.62; C5 9.34 13.01 13.48; C6 8.37 12.11 12.96; C7 7.01 12.14 13.62; N8 8.61 11.29 11.97; H9 12.46 13.53 14.00; H10 11.15 14.65 14.43; H11 11.97 14.76 12.86; H12 9.04 13.64 14.30; H13 6.54 13.11 13.46; H14 6.36 11.36 13.22; H15 7.11 12.01 14.70; H16 7.79 10.72 11.76; O17 9.83 12.09 9.12; C18 10.37 12.58 8.06; C19 9.47 13.43 7.21; C20 11.68 12.36 7.69; C21 12.61 11.58 8.42; C22 13.99 11.46 7.83; N23 12.31 10.98 9.54; H24 9.97 13.82 6.33; H25 9.09 14.26 7.81; H26 8.60 12.84 6.90; H27 12.03 12.82 6.77; H28 14.44 12.44 7.71; H29 14.64 10.85 8.46; H30 13.94 11.01 6.84; H31 13.10 10.47 9.92; O32 11.23 9.33 11.70; C33 10.96 8.08 11.79; C34 11.79 7.31 12.79; C35 10.00 7.43 11.04; C36 9.20 8.05 10.05; C37 8.29 7.15 9.26; N38 9.24 9.34 9.80; H39 11.52 6.26 12.83; H40 11.65 7.76 13.78; H41 12.84 7.42 12.54; H42 9.87 6.37 11.18; H43 7.65 6.57 9.93; H44 7.66 7.71 8.57; H45 8.88 6.43 8.68; H46 8.61 9.59 9.04"}, {"state": "ScF₃", "formula": "ScF₃", "bonded_neighbours_Å": {"Sc1": "F3 1.84, F4 1.84, F2 1.84"}, "bader_charges_e": {"Sc1": 2.16, "F4": -0.72}}, {"state": "the surface without its Sc atom and 3 F, with its other metal atoms free to change sites", "formula": "Sc₂₉F₈₇", "other_starts_relaxed_by_dft_lie_higher_by_eV": [0.77, 0.79, 0.99, 1.0, 1.0, 1.1, 1.26], "bonded_neighbours_Å": {"Sc29": "F69 1.92, F96 1.96, F97 2.02, F91 2.02, F95 2.12", "F95": "Sc22 2.11, Sc29 2.12", "F69": "Sc29 1.92, Sc13 2.10", "F97": "Sc29 2.02, Sc23 2.17", "F96": "Sc29 1.96, Sc25 2.12", "F91": "Sc29 2.02, Sc26 2.12", "Sc26": "F81 1.95, F103 2.03, F104 2.04, F98 2.08, F109 2.09, F91 2.12", "Sc21": "F63 1.96, F105 2.04, F93 2.07, F107 2.10, F108 2.10, F92 2.10"}, "gap_eV": {"r²SCAN+rVV10": 5.53, "HSE06-D3(BJ)": 7.13}, "dipole_e_Å": 1.14}]}, "notes_on_the_results": {"doubts": ["In the surface with 3 acnac on its Sc atom and 3 F fewer the ligands come within 2.9 Å of their periodic images, so its energy is that of a crowded layer.", "In the surface without its Sc atom and 3 F, 3 atoms that lay over 6 Å from the site have moved by over 0.9 Å, so its energy includes a wider rearrangement, and may depend on the cell.", "Against the bulk crystal the vacancy costs 1.28 eV in r²SCAN+rVV10 but 1.83 in HSE06-D3(BJ), so its form may be peculiar to the former."]}, "run_times": ["r²SCAN+rVV10 relaxation in our DFT code, with the learned potential PET-MAD choosing the steps, 27 runs (116 to 162 atoms): 44 to 559 s each on 16 vCPUs (AMD EPYC, AMD EPYC 9755, Intel Xeon).", "r²SCAN+rVV10 single point in our DFT code, with a search for lower electronic states, 27 runs (116 to 162 atoms): 87 to 601 s each on 16 vCPUs (AMD EPYC, AMD EPYC 9755, Intel Xeon, Intel Xeon 6975P-C).", "search for low forms with the learned potential PET-MAD and D3(BJ), 7 runs (116 to 162 atoms): 1,313 to 7,116 s each on 16 vCPUs (AMD EPYC, Intel Xeon).", "search for low forms with the learned potential PET-MAD and D3(BJ), 3 runs (116 to 120 atoms): 1,536 to 3,007 s each on 32 vCPUs (AMD EPYC).", "rev-vdW-DF2 single point in our DFT code, with a search for lower electronic states, 5 runs (116 to 162 atoms): 55 to 145 s each on 16 vCPUs (AMD EPYC, AMD EPYC 9755).", "RPBE single point in our DFT code, with a search for lower electronic states, 5 runs (116 to 162 atoms): 38 to 125 s each on 16 vCPUs (AMD EPYC, AMD EPYC 9755).", "HSE06-D3(BJ) single point in our DFT code, with a search for lower electronic states, 5 runs (116 to 162 atoms): 18 to 26 s each on one H100.", "ωB97M-V single point in our DFT code, with a search for lower electronic states (120 atoms): 54 s on one H200.", "ωB97M-V single point in our DFT code, with a search for lower electronic states, 4 runs (116 to 162 atoms): 52 to 63 s each on one H100.", "search for a molecule's low forms with the learned potential OrbMol-v2, 4 runs (2 to 46 atoms): 13 to 535 s each on 8 vCPUs (AMD EPYC, Intel Xeon).", "r²SCAN+rVV10 relaxation of a molecule in our DFT code, with the learned potential OrbMol-v2 choosing the steps, 4 runs (2 to 46 atoms): 12 to 156 s each on 16 vCPUs (AMD EPYC, Intel Xeon).", "r²SCAN+rVV10 single point of a molecule in our DFT code, with a search for lower electronic states, 3 runs (2 to 16 atoms): 32 to 53 s each on 8 vCPUs (AMD EPYC).", "rev-vdW-DF2 single point of a molecule in our DFT code, with a search for lower electronic states, 3 runs (2 to 16 atoms): 18 to 33 s each on 8 vCPUs (AMD EPYC).", "RPBE single point of a molecule in our DFT code, with a search for lower electronic states, 3 runs (2 to 16 atoms): 9 to 18 s each on 8 vCPUs (AMD EPYC).", "HSE06-D3(BJ) single point of a molecule in our DFT code, with a search for lower electronic states (16 atoms): 19 s on one H200.", "ωB97M-V single point of a molecule in our DFT code, with a search for lower electronic states (16 atoms): 20 s on one H200.", "HSE06-D3(BJ) single point of a molecule in our DFT code, with a search for lower electronic states, 2 runs (2 to 4 atoms): 19 to 24 s each on 8 vCPUs (AMD EPYC).", "ωB97M-V single point of a molecule in our DFT code, with a search for lower electronic states, 2 runs (2 to 4 atoms): 60 to 66 s each on 8 vCPUs (AMD EPYC).", "r²SCAN+rVV10 single point of a molecule in our DFT code, with a search for lower electronic states (46 atoms): 328 s on 16 vCPUs (Intel Xeon).", "rev-vdW-DF2 single point of a molecule in our DFT code, with a search for lower electronic states (46 atoms): 91 s on 16 vCPUs (AMD EPYC 9755).", "RPBE single point of a molecule in our DFT code, with a search for lower electronic states (46 atoms): 47 s on 16 vCPUs (AMD EPYC).", "HSE06-D3(BJ) single point of a molecule in our DFT code, with a search for lower electronic states (46 atoms): 14 s on one H100.", "ωB97M-V single point of a molecule in our DFT code, with a search for lower electronic states (46 atoms): 50 s on one H100.", "r²SCAN+rVV10 single point of the bulk crystal in our DFT code, with a search for lower electronic states (4 atoms): 5 s on 16 vCPUs (AMD EPYC).", "rev-vdW-DF2 single point of the bulk crystal in our DFT code, with a search for lower electronic states (4 atoms): 4 s on 16 vCPUs (AMD EPYC).", "RPBE single point of the bulk crystal in our DFT code, with a search for lower electronic states (4 atoms): 5 s on 16 vCPUs (AMD EPYC).", "HSE06-D3(BJ) single point of the bulk crystal in our DFT code, with a search for lower electronic states (4 atoms): 13 s on one H200.", "ωB97M-V single point of the bulk crystal in our DFT code, with a search for lower electronic states (4 atoms): 16 s on one H200."]}